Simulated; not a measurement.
{"formula": "Y2Hf2O7", "space_group": "Fd-3m", "property": "surface energy and band edges", "of": {"face": "(3 3 1)", "terminations": ["O, with Y3HfO4 at 0.30 Å beneath it as cut", "O, with 2 O at 0.25 Å beneath it as cut"]}, "method": {"name": "r²SCAN on a slab", "program": "dft"}, "notes": ["The cut parts a slightly buckled plane of atoms, and a face that ends in the whole plane can have very different values.", "The cut breaks 11.7 Y–O (2.26 to 2.51 Å) and 7.6 Hf–O (2.07 Å) bonds per nm², for the two new faces together.", "The slab's two sides differ, so its energy and stress are their means, and any pair of numbers is in the order of the terminations.", "The slab is bare and stoichiometric. A learned potential (PET-OMat) chose its cut.", "The values leave out spin–orbit coupling.", "The remaining notes are on the crystal's structure and ground state.", "The gap in r²SCAN is typically 20 to 30% too narrow, by our tests."], "caution": "Some of these results are doubtful; see the notes after them.", "structure": {"origin_choice": 2, "cell": {"a": 10.457}, "sites": [["Y", "16c", 0, 0, 0], ["Hf", "16d", 0.5, 0.5, 0.5], ["O", "8a", 0.125, 0.125, 0.125], ["O", "48f", 0.4117, 0.125, 0.125]], "relaxed_in": "r²SCAN", "starting_structure": "a calculated one from the Materials Project", "slab": {"atoms": 176, "thickness_A": 19.2, "surface_cell": {"a": 7.39, "b": 16.53, "gamma": 77.1}}}, "values": {"mean_surface_energy_J_per_m2": null, "ionisation_energy_eV": null, "electron_affinity_eV": null}, "ground_state": {"method": "r²SCAN", "program": "dft", "energy_above_hull_meV_per_atom": 34, "magnetic_order": "none"}, "notes_on_the_results": {"notes": ["As cut, the slab has an electric field inside, from a polar cut or from charge that passes between its sides, and it wasn't relaxed. Another termination of this face needn't have one. Such a field tilts a slab's levels, and makes its energy depend on its thickness. So its figures are unreliable, and none is given as a value."], "on_the_method": {"known_error": "None applies, since it gives no value."}}, "run_times": {"this_property": ["The learned potential PET-OMat, first guess at the structure, which DFT may not use (22 atoms): 13 s on 4 vCPUs (AMD EPYC).", "The learned potential PET-OMat, screening and relaxations of candidate slabs, 6 runs: from 1.8 min (at most 128 atoms, 1 face) to 8.0 min (at most 128 atoms, 7 faces) on 16 vCPUs (AMD EPYC), summing to 24 min.", "r²SCAN relaxation in a fixed cell (66 atoms, 6 k-points, cell with vacuum, 8 steps): 5.4 min on 4 vCPUs (Intel Xeon 6975P-C).", "r²SCAN relaxation in a fixed cell (110 atoms, 6 k-points, cell with vacuum, 9 steps): 9 s on one H100 GPU.", "r²SCAN single point, 5 runs: from 18 s (22 atoms, 42 k-points) to 2.4 min (110 atoms, 6 k-points, cell with vacuum) on 4 vCPUs, summing to 5.5 min.", "r²SCAN single point, 5 runs: from 69 s (22 atoms, 896 k-points) to 15 min (132 atoms, 40 k-points, cell with vacuum) on 16 vCPUs (AMD EPYC), summing to 25 min.", "r²SCAN single point (176 atoms, 32 k-points, cell with vacuum): 27 s on one H100 GPU.", "r²SCAN single point with band energies, 3 runs (6 k-points, cell with vacuum): from 2.8 min (110 atoms, bands at 14 k-points) to 11 min (176 atoms, bands at 10 k-points) on 16 vCPUs (Intel Xeon), summing to 24 min.", "r²SCAN single point with band energies (22 atoms, 16 k-points, bands at 1 k-point): 11 s on 4 vCPUs (Intel Xeon).", "HSE06 single point (22 atoms, 16 k-points): 31 s on 16 vCPUs (Intel Xeon).", "r²SCAN single point, 4 runs: from 18 s (22 atoms, 36 k-points) to 73 s (66 atoms, 4 k-points, cell with vacuum) on 4 vCPUs (Intel Xeon), summing to 2.9 min.", "r²SCAN single point, 15 runs: from 16 s (66 atoms, 9 k-points, cell with vacuum) to 15 min (176 atoms, 24 k-points, cell with vacuum) on 16 vCPUs, summing to 50 min.", "r²SCAN single point (176 atoms, 30 k-points, cell with vacuum): 12 min on 32 vCPUs (Intel Xeon).", "HSE06 single point, 2 runs (cell with vacuum): 1.7 min (110 atoms, 2 k-points) and 2.6 min (66 atoms, 4 k-points) on 16 vCPUs.", "r²SCAN relaxation in a fixed cell, 4 runs (3 k-points, cell with vacuum): from 1.9 min (110 atoms, 6 steps) to 3.8 min (176 atoms, 7 steps) on 16 vCPUs, summing to 11 min.", "r²SCAN single point with band energies (22 atoms, 3×3×3 k-mesh, bands at 1 k-point): 7 s on 4 vCPUs (Intel Xeon 6975P-C).", "Together these used 45 vCPU-hours and 35 s of an H100.", "These runs were for 8 cuts of its faces together."]}}